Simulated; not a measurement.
{"formula": "Mn4O7", "space_group": "P-1", "property": "refractive index and optical absorption", "method": {"name": "r²SCAN+U by independent particles, moved to HSE06's gap, without excitons, local fields, phonons or spin–orbit coupling", "program": "dft", "known_error": "We have no test on magnets, and in our tests on 54 other crystals with direct gaps over 1.2 eV, it missed the refractive index measured below the gap by 3% on average."}, "notes": ["HSE06 can hold up moments and open a false gap in a compound that is really a metal, as many with one d electron or a mixed valence are.", "The onsets share the error of HSE06's gap. In our tests on 44 magnetic insulators of 3d metals, HSE06 missed the measured gap, mostly an edge of absorption, by 0.7 eV on average, and was usually too wide.", "Coordinates of k are in the reciprocal axes of the conventional cell.", "The remaining notes are on the crystal's structure and ground state.", "In our tests on oxides, the gap in r²SCAN with a U missed measured ones by 0.5 eV on average, and was about as often too wide as too narrow.", "r²SCAN+U can choose the wrong magnetic order, or give one to a crystal that really has none."], "caution": "Some of these results are doubtful; see the notes after them.", "values": {"refractive_index_at_long_wavelengths": 3.18, "electronic_permittivity": 10.1, "refractive_index_at_589_nm": 3.24, "refractive_index_at_589_nm_by_polarisation": {"at 40° from c": 3.05, "at 25° from b": 3.11, "at 46° from a": 3.57}, "birefringence_at_long_wavelengths": 0.386, "birefringence_at_589_nm": 0.52, "abbe_number": null, "onset_of_direct_absorption_at_1_per_μm_eV": 1.2, "onset_above_band_gap_eV": 0.07, "onset_of_direct_absorption_at_10_per_μm_eV": 1.4, "direct_absorption_at_589_nm_per_μm": 33, "efficiency_of_an_ideal_solar_cell_0.5_μm_thick_by_direct_absorption_percent": 30.7}, "structure": {"cell": {"a": 5.331, "b": 6.894, "c": 7.22, "alpha": 61.42, "beta": 72.04, "gamma": 75.95}, "sites": [["Mn", "2i", 0.1606, 0.0947, 0.2698], ["Mn", "2i", 0.1999, 0.0922, 0.7653], ["Mn", "2i", 0.2818, 0.6308, 0.5871], ["Mn", "2i", 0.2904, 0.6316, 0.0852], ["O", "2i", 0.0052, 0.1694, 0.0324], ["O", "2i", 0.0805, 0.378, 0.2658], ["O", "2i", 0.1572, 0.7898, 0.3078], ["O", "2i", 0.2193, 0.9335, 0.5579], ["O", "2i", 0.3588, 0.3517, 0.5786], ["O", "2i", 0.3959, 0.5304, 0.8415], ["O", "2i", 0.4884, 0.8945, 0.8737]], "relaxed_in": "r²SCAN+U (U = 1.7 eV on Mn)", "starting_structure": "a calculated one from the Open Quantum Materials Database"}, "ground_state": {"method": "r²SCAN+U", "program": "dft", "energy_above_hull_meV_per_atom": 36, "magnetic_order": "ferromagnetic", "kind_of_order_is_decided_in_this_method": false}, "notes_on_the_results": {"notes": ["Every transition is moved up by 1.05 eV, which makes the least direct gap 1.20 eV, as in HSE06. The band gap in HSE06 is 1.14 eV, and without phonons nothing is absorbed between the two.", "The transition across r²SCAN+U's least direct gap, at a point near k = (0.4, 0.02, −0.37), is weak: its Kane energy 2|p|²/m is 0.08 eV, as a mean over polarisations. No transition at that point up to 3.0 eV higher has a mean Kane energy of 1 eV.", "Some polarisation reaches 1 per μm at 1.20 eV, and at 1.31 eV all of them do, a spread of 0.11 eV. The first polarisation lies at 59° from a and the last at 43° from a, 83° apart.", "Up to 8 eV, the mean ε₂, smoothed, has peaks of 10 at 2.0 eV and 7.8 at 5.3 eV.", "Light of 589 nm lies above the direct gap, so the index there is the real part of a complex one, which we haven't tested and which can change fast with the wavelength. The mean index doesn't rise from 656 nm to 486, where it is 3.56 and 2.59, so it has no Abbe number.", "Sunlight (AM1.5G) offers 43.1 mA/cm² above the band gap of 1.14 eV, of which a film 500 nm thick on a mirror, with no reflection at its front, absorbs 39.6 by direct transitions. With only the radiative loss of a perfect absorber with that gap, a film's efficiency would be 30.7%. That is as uncertain as the absorption near the edge.", "The shift exceeds the gap that it corrects, so the strength of the absorption near the edge is uncertain. Where that absorption is strong, the index is uncertain too, even at long wavelengths. In a magnet one shift for all transitions is crude, and those within an ion's own shell, which colour many such crystals, are missing.", "The remaining notes are on the crystal's structure and ground state.", "Started from a learned potential's guess instead, DFT relaxes the crystal into another form, with space group P-1 and 10.13 Å³ per atom, which is 16 meV per atom lower.", "Another structure of this formula, one built by analogy with a form of V₄O₇, in space group P-1 too, with much the same sites, lies 14 meV per atom below the crystal."]}, "run_times": {"this_property": ["HSE06 single point with band energies (22 atoms, 36 k-points, bands at 11 k-points, spin-polarised): 2.1 min on 16 vCPUs (AMD EPYC).", "r²SCAN+U single point with independent-particle optics, 2 runs (22 atoms, 448 k-points, spin-polarised): 4.6 min (1 k-point for the optics, 65 empty bands) and 41 min (94 empty bands) on 16 vCPUs (AMD EPYC).", "Together these used 13 vCPU-hours."]}}